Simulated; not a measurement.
{"molecule": "TiCpCl2", "what": "The cross section and rate for the ionisation of dichloro(cyclopentadienyl)titanium by electrons, with its polarisability, in the gas", "formula": "C5H5Cl2Ti", "ligands": {"Cp": "cyclopentadienyl"}, "about": "Each species is calculated as one molecule in vacuum, in its lowest form found. Molecules are chosen to fill series, and some have never been made.", "series": ["The ions of MCpCl2, in the gas", "The ions of TiCl2X, in the gas", "The ions of TiCpX2, in the gas", "The ions of TiCpₙCl2, in the gas", "The ions of TiCp₃₋ₙClₙ, in the gas", "The ions of TiCpClₙ, in the gas"], "method": {"structure": "The lowest form found of the neutral, a doublet, from starts that the learned potential OrbMol-v2 proposed. It was relaxed in ωB97X-D3(BJ), in PySCF.", "cross_section": "The binary-encounter-Bethe (BEB) model of Kim and Rudd (Phys. Rev. A 50, 3954), a formula with no fitted constant, on the binding and kinetic energies of Hartree–Fock orbitals from PySCF 2.15.1. Those are in def2-TZVP. The level with the largest share (58%) of the orbital that ωB97X-D3(BJ)'s ion lacks is moved to ωB97M-V's vertical ionisation energy, as is any that lies above that, and the others keep Hartree–Fock's energies, which are often too deep. The rates depend strongly on those levels, so they're rougher than the peak. It's the total over all the ions that a collision gives, but leaves out excitation followed by autoionisation. Orbitals of like energies are listed together. Atoms beyond Ne have that basis uncontracted, and SBKJC core potentials, after Huo and Kim (Chem. Phys. Lett. 319, 576). Ionisation from those cores is left out.", "on_G₀W₀'s_levels": "The same sum, on ωB97X-D3(BJ)'s orbitals in that basis, with their binding energies from PySCF's G₀W₀ (density-fitted, by analytic continuation), and with no level moved. Each estimates a band of the photoelectron spectrum, without spin–orbit coupling, though beyond about 20 eV a real band often breaks up into satellites. Levels that DFT puts deeper than 40 eV only keep DFT's energies, and are marked so. A level's make-up is Löwdin's, in the free atoms' orbitals. Each spin has levels of its own, which only roughly stand for the ion's multiplets.", "dipole_and_polarisability": "ωB97M-V without its VV10 term, in PySCF, with all electrons in x2c-TZVPPall and diffuse functions. The polarisability is the electronic part alone, from the dipole in small static fields."}, "checks_against_measurements": ["On 1 measured peak cross section of a transition metal's compound, BEB on Hartree–Fock's levels is off by 0.30 Å² (2.0%), but that is too few to judge. BEB on G₀W₀'s levels is off by 9.7%.", "The rates, and the cross sections away from the peak, aren't checked.", "On 23 measured first photoelectron bands of transition metals' compounds (mostly closed shells), G₀W₀ is off by a mean of 0.25 eV (2.6%) and at most 0.7 eV, which passes the limit of 5% that was set beforehand. Their deeper levels aren't checked.", "On 16 measured polarisabilities (of hydrides, halides, three metallocenes and OsO4), ωB97M-V is off by a mean of 0.31 Å³ (3.6%), which passes the limit of 6% that was set beforehand, as do its trends. It had no case like this one, so this counts as unchecked."], "vertical_ionisation_energy_eV": {"ωB97M-V": 8.01, "PBE0-D3(BJ)": 7.85, "r²SCAN-D4": 7.6, "B2GP-PLYP-D3(BJ)": 7.56, "CCSD(T)": 7.73}, "Hartree–Fock_orbitals_[binding_eV,kinetic_eV,electrons]": [[9.9, 32.2, 2], [10.3, 32.3, 2], [12.2, 23.0, 5], [12.2, 27.8, 1], [12.2, 60.2, 1, "moved to the ionisation energy"], [12.5, 22.8, 1], [12.6, 26.5, 1], [13.2, 28.4, 3], [14.0, 58.3, 1], [15.3, 36.8, 4], [15.8, 25.6, 1], [15.9, 29.0, 1], [16.0, 34.1, 4], [20.2, 26.3, 2], [21.1, 36.0, 4], [27.2, 41.6, 4], [28.5, 15.7, 4], [33.0, 38.7, 2], [49.3, 66.1, 1], [50.8, 65.1, 2], [52.3, 65.6, 2], [53.3, 65.8, 1], [80.7, 37.2, 1], [82.7, 37.2, 1], [306.6, 435.9, 10]], "BEB_cross_section_Å²": {"10 eV": 0.16, "12 eV": 0.787, "15 eV": 2.94, "20 eV": 7.22, "30 eV": 13.3, "50 eV": 18.4, "70 eV": 19.5, "100 eV": 19.0, "200 eV": 15.1, "500 eV": 8.85, "1000 eV": 5.37}, "its_peak": {"eV": 74, "Å²": 19.5}, "BEB_rate_coefficient_for_Maxwellian_electrons_m³_per_s": {"kT = 2 eV": {"value": 5.2e-16, "with_the_methods'_highest_and_lowest_ionisation_energies": [5.2e-16, 5.7e-16]}, "kT = 3 eV": {"value": 4.1e-15, "with_the_methods'_highest_and_lowest_ionisation_energies": [4.1e-15, 4.3e-15]}, "kT = 5 eV": {"value": 2.6e-14, "with_the_methods'_highest_and_lowest_ionisation_energies": [2.6e-14, 2.7e-14]}, "kT = 10 eV": {"value": 1.4e-13, "with_the_methods'_highest_and_lowest_ionisation_energies": [1.4e-13, 1.4e-13]}}, "on_G₀W₀'s_levels": {"G₀W₀_levels_[binding_eV,kinetic_eV,electrons,make-up]": [[8.2, 92.6, 1, "81% Ti 3d"], [9.7, 33.1, 2, "62% C 2p, 32% Cl 3p"], [10.1, 36.3, 2, "84% C 2p"], [11.5, 24.0, 6, "86% Cl 3p"], [11.7, 24.1, 2, "88% Cl 3p"], [12.2, 32.9, 3, "78% Cl 3p"], [12.3, 28.1, 1, "83% Cl 3p"], [14.0, 37.3, 4, "77% C 2p"], [14.3, 26.8, 2, "84% C 2p"], [14.6, 35.2, 4, "70% C 2p, 26% H 1s"], [18.4, 26.7, 2, "55% C 2p, 29% H 1s"], [18.8, 36.8, 4, "49% C 2p, 25% C 2s"], [23.4, 42.5, 4, "55% C 2s, 29% C 2p"], [23.8, 15.9, 4, "91% Cl 3s"], [27.9, 39.5, 2, "62% C 2s, 24% C 2p"], [43.9, 64.8, 2, "98% Ti 3p", "DFT's"], [45.1, 64.9, 4, "98% Ti 3p", "DFT's"], [70.0, 36.8, 2, "97% Ti 3s", "DFT's"], [280.6, 435.4, 10, "99% C 1s", "DFT's"]], "BEB_cross_section_Å²": {"10 eV": 0.127, "12 eV": 0.955, "15 eV": 3.78, "20 eV": 8.77, "30 eV": 15.7, "50 eV": 21.0, "70 eV": 22.1, "100 eV": 21.3, "200 eV": 16.8, "500 eV": 9.78, "1000 eV": 5.92}, "its_peak": {"eV": 72, "Å²": 22.1}, "BEB_rate_coefficient_for_Maxwellian_electrons_m³_per_s": {"kT = 2 eV": 6.1e-16, "kT = 3 eV": 5e-15, "kT = 5 eV": 3.2e-14, "kT = 10 eV": 1.6e-13}, "agreement": "Its first level, at 8.25 eV, is 3% above ωB97M-V's vertical ionisation energy. Its peak is 13% above that on Hartree–Fock's levels, and its rate at kT = 3 eV is 21% above theirs."}, "in_ωB97M-V": {"dipole_moment_D": 3.77, "mean_polarisability_Å³": 16.6}, "atoms_in_ωB97X-D3(BJ)_Å": "Ti 0.000 0.000 0.000; C 0.448 2.054 0.969; C 0.391 2.265 -0.434; C 1.440 1.528 -1.034; C 2.155 0.859 -0.007; C 1.549 1.195 1.232; H -0.231 2.473 1.711; H -0.365 2.844 -0.965; H 1.629 1.447 -2.105; H 3.009 0.195 -0.145; H 1.842 0.813 2.210; Cl -0.092 -1.613 1.540; Cl -1.346 -0.279 -1.761", "run_times": ["ωB97X-D3(BJ) relaxations of a neutral species, with its vibrations, and its single points in four functionals and with spin–orbit coupling, and its ions at that structure, its Hartree–Fock orbitals and its dipole in small fields, in PySCF (13 atoms): 1,569 s on 8 vCPUs (AMD EPYC).", "ωB97X-D3(BJ) single points of a neutral and its cation, with the neutral's Hartree–Fock orbitals and G0W0 levels, in PySCF (13 atoms): 321 s on 8 vCPUs (Intel Xeon)."]}